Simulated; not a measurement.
{"formula": "Ti6CoRh", "space_group": "I4/mmm", "property": "magnetocrystalline anisotropy and orbital moments", "method": {"name": "r²SCAN with spin–orbit coupling, in the projected form, by second variation, summed by tetrahedra", "program": "dft", "known_error": "On 20 ferromagnetic metals in our tests, given their measured structures and orders, it had the measured easy direction for 16 and the anisotropy constant within a factor of two for 10, but another order can reverse its sign. r²SCAN has no unique form for spins that can tilt. On 60 random magnets with small cells, in the DFT code but with smearing, older PAW data and coarser k-meshes, the spin–orbit part in its multicollinear form, which we trust less, differed from the projected form's by a median of 21%, and had the other sign for 6. In the projected form, second variation came within 10% of self-consistent runs for 56 of the 58 of those that had both."}, "notes": ["The anisotropy is for 0 K, and includes the dipolar energy. We haven't tested the orbital moments against measurements.", "An element's sites are numbered as they come in the structure.", "The remaining notes are on the crystal's structure and ground state.", "r²SCAN puts the magnetic metals Cr, Fe and Co too low in energy beside many of their compounds, so one that has been made can seem unstable, most of all where that element is among its competing phases.", "r²SCAN can give a metal moments that are too large, or that the real one lacks, and can choose the wrong order."], "values": {"anisotropy_constant_MJ_per_m3": -0.11, "anisotropy_energy_meV_per_magnetic_atom": -0.088, "easy_plane_at_right_angles_to": "c", "direction_is_clear_of_the_k_point_error": true, "orbital_moments_μB": {"spins along c": {"Ti1": -0.004, "Ti2": -0.006, "Co": 0.044, "Rh": 0.012}, "spins along a": {"Ti1": -0.003, "Ti2": -0.005, "Co": 0.046, "Rh": 0.008}}}, "structure": {"cell": {"a": 4.281, "c": 13.551}, "sites": [["Ti", "4e", 0, 0, 0.2486], ["Ti", "8g", 0, 0.5, 0.1134], ["Co", "2a", 0, 0, 0], ["Rh", "2b", 0, 0, 0.5]], "relaxed_in": "r²SCAN", "starting_structure": "a calculated one from the Alexandria database"}, "ground_state": {"method": "r²SCAN", "program": "dft", "energy_above_hull_meV_per_atom": 51, "magnetic_order": "antiferromagnetic"}, "notes_on_the_results": {"notes": ["In the calculated order, spins are parallel out to 6.05 Å, and opposed in all of the Co–Co pairs at 7.42 Å and in none at 8.56 Å. The real crystal's pattern can be another.", "Spin–orbit coupling is added to the collinear state by second variation. In r²SCAN the spin moments within atomic spheres are Ti1 ±0.19, Ti2 ±0.07, Co ±1.44, Rh ±0.15 μB.", "The spins lie in the plane at right angles to c. Along c they cost 0.088 meV per magnetic atom more, so K = −0.114 MJ/m³, to within about 0.006 from the k-points and how they are summed.", "In meV per magnetic atom, the energy along a less that along c is made of −0.086 from spin–orbit coupling in second variation with smearing, +0.001 from removing the smearing and −0.004 from the dipolar fields between the atoms (without a sample's shape). Half the change in each element's spin–orbit energy is Ti +0.012, Co +0.010, Rh −0.106. That splits what two elements cause together equally between them, and would add up to the first part if second order were exact.", "Orbital moments are means over a site's atoms, projected on orthogonalised (Löwdin) atomic orbitals, in second variation, and positive where parallel to the atom's spin.", "The dipolar part is summed over the spin density of the run without spin–orbit coupling. It leaves out each atom's field on itself, taking an atom to be all the points that lie nearest to it. With touching spheres as the atoms, it would be −0.003 meV per magnetic atom, in place of −0.004.", "In its projected form, r²SCAN sees the spin density only along the direction that is being tested, so a tilt of the spins away from that direction has no exchange field.", "The finest k-mesh has 1,152 points. The directions' energies are summed on it by tetrahedra, which have no smearing but converge more slowly with the k-mesh. The density, the spin and orbital moments and the elements' shares have a Gaussian smearing of 0.1 eV. The PAW data and the cutoff, of 561 eV, are the defaults of the DFT code."]}, "run_times": {"this_property": ["r²SCAN single point (16 atoms, 144 k-points, spin-polarised): 1.8 min on 4 vCPUs (Intel Xeon).", "NumPy and SciPy, dipolar sum over the spin density: 22 s on 4 vCPUs (Intel Xeon).", "r²SCAN single point with force-theorem magnetic anisotropy, continued from the converged state (16 atoms, 144 k-points, 1,152-point k-mesh for the non-self-consistent bands, spin-polarised): 10 min on 4 vCPUs (Intel Xeon).", "Together these used 49 vCPU-minutes."]}}